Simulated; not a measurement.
{"formula": "Zr2Fe3Si", "space_group": "P6_3/mmc", "property": "dilute substitutional solute", "of": {"solute": "B", "on_the_site_of": "Si"}, "method": {"name": "r²SCAN supercell, relaxed in a fixed cell and corrected for its strain", "program": "dft", "known_error": "In pure non-magnetic metals, plain r²SCAN missed 22 measured heats of solution by 0.13 eV on average and up to 0.5, 32 changes of volume by 0.6 Å³ and up to 3.8, with transition metals' the worst, and 18 bindings with a vacancy by 0.07 eV and up to 0.2, and all three heats at saturation were 0.3 to 0.7 eV too high; no compound was checked; no magnet was checked in this functional."}, "notes": ["The remaining notes are on the crystal's structure and ground state.", "r²SCAN can give a metal moments that are too large, or that the real one lacks, and can choose the wrong order."], "values": {"replaces": "Si", "heat_of_solution_from_its_element_eV": 0.45, "chemical_potential_of_the_replaced_atom_for_that_heat_from_its_element_eV": -1.6, "heat_of_solution_at_saturation_eV": 1.81, "change_of_volume_Å3_per_solute_atom": -7.5}, "structure": {"cell": {"a": 4.982, "c": 8.166}, "sites": [["Zr", "4f", "1/3", "2/3", 0.0631], ["Fe", "6h", 0.8307, 0.6614, 0.25], ["Si", "2a", 0, 0, 0]], "relaxed_in": "r²SCAN", "starting_structure": "a calculated one from the Materials Project"}, "ground_state": {"method": "r²SCAN", "program": "dft", "energy_above_hull_meV_per_atom": 0, "magnetic_order": "ferrimagnetic"}, "notes_on_the_results": {"notes": ["One atom of B took the place of one of Si in a ferrimagnetic supercell of 48 atoms that repeats every 9.6 Å, and the atoms were relaxed in the fixed cell.", "Its heat of solution on Si is 0.45 eV, counted from α-rhombohedral B (space group R-3m). That is for the growth of the host that favours the solute most, with a chemical potential, counted from the element at 0 K, of −1.60 eV for Si, in equilibrium with solid ZrFe₂ from the Materials Project and solid Zr₃Si₂ from the Materials Project. At saturation the heat on Si is 1.81 eV, with chemical potentials, counted from the elements at 0 K, of −1.32 eV for B and −1.57 eV for Si, in equilibrium with solid ZrFe₂ from the Materials Project and solid ZrB₂ from the Materials Project. The higher the heat at saturation, the less dissolves there. The other elements' sites weren't calculated, and may be cheaper.", "Relaxing moves the nearest atoms: 6 Fe by 0.06 Å inwards; 6 Zr by 0.04 Å inwards. The B stays on the site, and as nearest neighbours has 6 Fe at 2.45 Å and 6 Zr at 2.88 Å. By the cell's stress and the host's bulk modulus, each atom of B would shrink the crystal by 7.5 Å³, or 51% of a mean atom's volume. For the fixed cell's strain, 0.02 eV has been taken off its energy there. The B has next to no moment. It changes the crystal's net moment by −0.15 μB.", "No site between the atoms was calculated, and B usually prefers one in a metal. The cell was relaxed again after the B had been pushed 0.3 Å off its place, so that no symmetry could hold it. That gained no more than 0.02 eV. A lower form may still have been missed. Zero-point motion and the entropy of vibrations are left out."]}, "run_times": {"this_property": ["Choice of a supercell: 3 s on 16 vCPUs (AMD EPYC).", "r²SCAN single point (12 atoms, 864 k-points, spin-polarised): 66 s on 4 vCPUs (AMD EPYC 9R45).", "r²SCAN single point, 3 runs (spin-polarised): from 27 s (12 atoms, 864 k-points) to 2.9 min (48 atoms, 6×6×6 k-mesh) on 16 vCPUs (AMD EPYC), summing to 3.9 min.", "r²SCAN relaxation in a fixed cell, 3 runs (48 atoms, 3×3×3 k-mesh, spin-polarised): from 45 s (4 steps) to 2.0 min (5 steps) on 16 vCPUs (AMD EPYC), summing to 3.5 min.", "Together these used 2.1 vCPU-hours.", "Its runs, timed or not, include those on the perfect crystal, but not any shared ones behind its elements' energies and its competing phases."]}}